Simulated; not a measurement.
{"formula": "Cr", "space_group": "Im-3m", "property": "surface energy and work function", "of": {"face": "(1 0 0)", "termination": "Cr, with Cr at 1.48 Å beneath it as cut"}, "method": {"name": "r²SCAN on a slab", "program": "dft", "known_error": "In our r²SCAN tests on four faces of Fe and Ni, work functions were 0.25 to 1.0 eV too low, and Fe's mean surface energy matched measurement; other magnets' are untested."}, "notes": ["The slab was started in the crystal's magnetic order, and no other was tried at the face.", "The surface stress is rough: in our test on one face of a metal, it went from 0.8 to 1.9 N/m with the mesh and the thickness.", "The moments are sizes, for each element's outermost atoms, however deep those lie. Each is within a sphere whose radius is about 0.4 of its atom's shortest bond, so a change in that bond at the face changes the value by that alone.", "The cut breaks 68.4 Cr–Cr (2.56 to 2.96 Å) bonds per nm², for the two new faces together.", "The slab is bare and stoichiometric. A learned potential (PET-OMat) chose its cut and starting positions, from which r²SCAN relaxed it. A reconstruction may have been missed, and no other thickness was tried.", "The remaining notes are on the crystal's structure and ground state.", "r²SCAN can give a metal moments that are too large, or that the real one lacks, and can choose the wrong order.", "r²SCAN's large moments on Cr made several metals' volumes over 5% too large in our tests."], "caution": "The crystal's structure or ground state is in some doubt; see the notes after the results.", "structure": {"cell": {"a": 2.961}, "sites": [["Cr", "2a", 0, 0, 0]], "relaxed_in": "r²SCAN", "starting_structure": "a measured one from the Crystallography Open Database", "slab": {"atoms": 10, "thickness_A": 14.8, "surface_cell": {"a": 2.96, "b": 2.96, "gamma": 90.0}}}, "values": {"surface_energy_J_per_m2": 2.42, "work_function_eV": 3.73, "tensile_surface_stress_averaged_over_directions_N_per_m": 0.2, "outer_atoms_move_out_from_slab_middle_A": {"Cr": 0.02}, "moment_within_spheres_of_topmost_atoms_μB": {"Cr": 3.31}, "their_moment_within_spheres_in_the_crystal_μB": {"Cr": 2.51}}, "measured": ["The measured work function is 4.5 ± 0.15 eV, at room temperature, by photoelectric yield, on a polycrystalline film (Eastman, Physical Review B, 1970).", "A measured value depends on the face, and on how clean and flat the surface was.", "Measured on Cr (Im-3m): mean surface energy 2.3 J/m² (solid at melting point).", "Measured on Cr (bcc, Im-3m): mean surface energy 2.2 J/m².", "Measured: work function 4.46 eV (single crystal, (100) face)."], "ground_state": {"method": "r²SCAN", "program": "dft", "energy_above_hull_meV_per_atom": 0, "magnetic_order": "antiferromagnetic"}, "notes_on_the_results": {"notes": ["The remaining notes are on the crystal's structure and ground state.", "Its volume ends 8% larger than in the measured structure from which it began, which is beyond the usual error.", "Learned potentials relaxed some other structures of this formula and put them higher, and DFT didn't calculate them, so one may still be lower."]}, "run_times": {"this_property": ["The learned potential PET-OMat, first guess at the structure, which DFT may not use (2 atoms): 11 s on 4 vCPUs (Intel Xeon).", "The learned potential PET-OMat, screening and relaxations of candidate slabs, 3 runs (at most 96 atoms): from 15 s (1 face) to 39 s (7 faces) on 16 vCPUs (AMD EPYC), summing to 82 s.", "r²SCAN relaxation in a fixed cell, 3 runs (spin-polarised, cell with vacuum): from 32 s (14 atoms, 117 k-points, 4 steps) to 85 s (18 atoms, 72 k-points, 5 steps) on 16 vCPUs (AMD EPYC), summing to 2.7 min.", "r²SCAN single point, 3 runs (spin-polarised, cell with vacuum): from 28 s (10 atoms, 361 k-points) to 47 s (18 atoms, 143 k-points) on 16 vCPUs (AMD EPYC), summing to 1.9 min.", "r²SCAN single point, 3 runs (2 atoms, spin-polarised): from 17 s (7,942 k-points) to 2.4 min (7,722 k-points) on 4 vCPUs (AMD EPYC), summing to 3.5 min.", "Together these used 1.8 vCPU-hours.", "These runs were for 3 cuts of its faces together."]}}